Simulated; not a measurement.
{"formula": "VOF3", "space_group": "Pc", "property": "relaxed structure and formation energy", "method": {"name": "r²SCAN+rVV10", "program": "dft", "known_error": "On layered crystals in our tests, it missed measured formation enthalpies by 0.08 eV per atom and volumes by 1.9% on average; but in 131 F-rich crystals, r²SCAN+rVV10, mostly without a U, made every volume smaller than the measured one, by 6% on average. Its competing phases and elements may have used any of our builds. Put on one zero, their energies agreed within 0.13 meV per atom in nine of ten, but about one magnetic run in fifty ended in another state."}, "notes": ["A learned potential took the relaxation's first steps, and DFT finished it. No distortion of lower symmetry was looked for, except any that an order of spins or orbitals brings, so the crystal may be unstable against one.", "The hull is built from a list of measured and predicted phases of these elements, in the same method. Most of those were relaxed by a learned potential and then loosely by DFT, which in a few left the potential's cell as it was.", "In our tests the cohesive energies of 22 transition metals missed by 0.4 eV per atom on average, and a compound carries its elements' errors in proportion.", "A label such as F1 counts that element's sites, in the structure's order.", "The formation energy is relative to bcc V, O₂ molecules and F₂ molecules.", "In our tests on thirteen oxides of pentavalent V, the gap in r²SCAN was from 13% narrower than the measured one to 30% wider, and more often wider."], "structure": {"cell": {"a": 5.152, "b": 5.005, "c": 5.406, "beta": 118.71}, "sites": [["V", "2a", 0, 0.2326, 0], ["O", "2a", 0.0885, 0.0578, 0.2786], ["F", "2a", 0.336, 0.3586, 0.0507], ["F", "2a", 0.6408, 0.1324, 0.772], ["F", "2a", 0.8856, 0.4604, 0.5811]], "relaxed_in": "r²SCAN+rVV10", "before_relaxation": {"source": "a calculated one from the Materials Project", "space_group": "Pc", "cell": {"a": 5.49, "b": 5.313, "c": 5.594, "beta": 119.77}, "sites": [["V", "2a", 0, 0.2281, 0], ["O", "2a", 0.0646, 0.0423, 0.2606], ["F", "2a", 0.337, 0.3307, 0.0724], ["F", "2a", 0.645, 0.1646, 0.7559], ["F", "2a", 0.9154, 0.4757, 0.6003]]}}, "values": {"formation_energy_eV_per_atom": -2.873, "energy_above_hull_meV_per_atom": 18, "cohesive_energy_eV_per_atom": 4.96, "band_gap_eV": 3.5, "gap_is_direct": false, "least_direct_gap_eV": 3.51, "density_g_per_cm3": 3.37, "volume_Å3_per_atom": 12.22, "magnetic_order": "none", "dimensions_of_bonding": 2, "is_polar": true, "nearest_neighbours_Å": {"V–O": 1.61, "V–F": 1.73}, "neighbours": {"V": "2 O at 1.61 and 2.07 Å and 4 F (3 at 1.73 to 1.77 and 1 at 2.34 Å) [VO₂F₄ octahedron, uneven bonds, angles 75 to 104°]", "O": "2 V at 1.61 and 2.07 Å (152° apart)", "F1": "1 V at 1.74 Å", "F2": "1 V at 1.73 Å", "F3": "2 V at 1.77 and 2.34 Å (134° apart)"}, "shortest_distances_of_other_pairs_Å": {"V–V": 3.57}, "lowest_mixture_of_other_formulas": [{"formula": "V6O5F19", "space_group": "P1", "share_of_atoms": 0.857, "formation_energy_eV_per_atom": -2.917, "structure_is_from": "the Materials Project"}, {"formula": "V2O3F4", "space_group": "C2/c", "share_of_atoms": 0.129, "formation_energy_eV_per_atom": -2.801, "structure_is_from": "our own calculations"}, {"formula": "O2", "space_group": "C2/m", "share_of_atoms": 0.014, "formation_energy_eV_per_atom": -0.068, "structure_is_from": "the Materials Project"}], "energy_above_that_mixture_meV_per_atom": -12}, "measured": ["Measured on VOF3 (phase not stated): density 2.46 g/cm³ (292 K).", "Measured on VOF3 (phase not stated): density 2.459 g/cm³ (293 K, pycnometry).", "Measured on VOF3 (P21/c): volume 13.02 Å³/atom (183 K, diffraction)."], "notes_on_the_results": {"notes": ["Through its 2 O and 4 F, V shares corners with 4 V (V–O/F–V 134 to 152°).", "The strongest bonds, judged by their lengths, form layers, and the shortest contact between those is O–F at 2.84 Å.", "The crystal lies 18 meV per atom above another structure of this formula, one from our own calculations in space group P2_1/c. That structure has a formation energy of −2.891 eV per atom and 12.7 Å³ per atom, and is listed with 20 atoms in its primitive cell. On its own mesh of k-points, that structure's gap is 3.8 eV in r²SCAN+rVV10.", "Another structure of this formula, one from the Materials Project in space group P2_1/c, is level with the crystal, and its volume is about 5% larger.", "No moments survive from a start with parallel spins.", "The band gap is indirect, from Γ to the zone-boundary point k = (0, 0.5, 0). The least direct gap lies at the zone-boundary point k = (0, 0.5, 0). Here k is in the reciprocal axes of the conventional cell."]}, "run_times": {"relaxation_and_ground_state": ["The learned potential PET-OMat, first guess at the structure, which DFT may not use (10 atoms): 9 s on 4 vCPUs (Intel Xeon).", "r²SCAN+rVV10 single point (10 atoms, 64 k-points, spin-polarised): 16 s on 4 vCPUs (Intel Xeon).", "r²SCAN+rVV10 relaxation, 2 runs (10 atoms): 9 s (64 k-points, 13 steps) and 11 s (300 k-points, 2 steps) on 16 vCPUs (AMD EPYC).", "r²SCAN+rVV10 relaxation (10 atoms, 72 k-points, 2 steps): 6 s on 4 vCPUs (AMD EPYC).", "r²SCAN+rVV10 single point with band energies (10 atoms, 72 k-points, bands at 155 k-points): 7 s on 16 vCPUs (AMD EPYC).", "r²SCAN+rVV10 single point with band energies (10 atoms, 72 k-points, bands at 10 k-points): 8 s on 4 vCPUs (AMD EPYC).", "Together these used 9.8 vCPU-minutes."]}}